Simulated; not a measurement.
{"formula": "Na2ScInSe4", "space_group": "P2/m", "property": "relaxed structure and formation energy", "method": {"name": "r²SCAN", "program": "dft", "known_error": "On compounds other than oxides and halides in our tests, it missed measured formation enthalpies by 0.06 eV per atom and volumes by 1.6% on average. Its competing phases and elements may have used any of our builds. Put on one zero, their energies agreed within 0.13 meV per atom in nine of ten, but about one magnetic run in fifty ended in another state."}, "notes": ["A learned potential took the relaxation's first steps, and DFT finished it. No distortion of lower symmetry was looked for, except any that an order of spins or orbitals brings, so the crystal may be unstable against one.", "The hull is built from a list of measured and predicted phases of these elements, in the same method. Most of those were relaxed by a learned potential and then loosely by DFT, which in a few left the potential's cell as it was.", "In our tests the cohesive energies of 22 transition metals missed by 0.4 eV per atom on average, and a compound carries its elements' errors in proportion.", "A label such as Na1 counts that element's sites, in the structure's order.", "Our list of phases has no other structure of this formula, so none was compared."], "values": {"formation_energy_eV_per_atom": -1.411, "energy_above_hull_meV_per_atom": 17, "cohesive_energy_eV_per_atom": 3.75, "band_gap_eV": 1.09, "gap_is_direct": false, "least_direct_gap_eV": 1.38, "density_g_per_cm3": 4.59, "volume_Å3_per_atom": 23.6, "magnetic_order": "none", "dimensions_of_bonding": 3, "is_polar": false, "nearest_neighbours_Å": {"Sc–Se": 2.73, "In–Se": 2.75, "Na–Se": 2.97}, "neighbours": {"Na1": "6 Se (2 at 2.97 and 4 at 2.99 Å) [NaSe₆ octahedron, angles 82 to 98°]", "Na2": "6 Se (4 at 3.00 and 2 at 3.02 Å) [NaSe₆ octahedron, angles 82 to 98°]", "Sc": "6 Se (4 at 2.73 and 2 at 2.76 Å) [ScSe₆ octahedron]", "In": "6 Se (4 at 2.75 and 2 at 2.81 Å) [InSe₆ octahedron]", "Se1": "2 Sc at 2.73 Å, 1 In at 2.81 Å and 3 Na (1 at 2.97 and 2 at 3.00 Å)", "Se2": "2 In at 2.75 Å, 1 Sc at 2.76 Å and 3 Na (2 at 2.99 and 1 at 3.02 Å)"}, "shortest_distances_of_other_pairs_Å": {"Na–Na": 3.95, "Sc–Sc": 3.95, "In–In": 3.95, "Sc–In": 3.98}, "lowest_mixture_of_other_formulas": [{"formula": "NaInSe2", "space_group": "R-3m", "share_of_atoms": 0.5, "formation_energy_eV_per_atom": -1.011, "structure_is_from": "the Materials Project"}, {"formula": "NaScSe2", "space_group": "R-3m", "share_of_atoms": 0.5, "formation_energy_eV_per_atom": -1.843, "structure_is_by_analogy": true}], "energy_above_that_mixture_meV_per_atom": 17}, "structure": {"cell": {"a": 6.898, "b": 3.955, "c": 7.301, "beta": 108.6}, "sites": [["Na", "1a", 0, 0, 0], ["Na", "1e", 0.5, 0.5, 0], ["Sc", "1f", 0, 0.5, 0.5], ["In", "1g", 0.5, 0, 0.5], ["Se", "2m", 0.234, 0, 0.7219], ["Se", "2n", 0.2583, 0.5, 0.2795]], "relaxed_in": "r²SCAN", "before_relaxation": {"source": "a calculated one from the Alexandria database", "space_group": "P2/m", "cell": {"a": 6.954, "b": 3.979, "c": 7.384, "beta": 108.53}, "sites": [["Na", "1a", 0, 0, 0], ["Na", "1e", 0.5, 0.5, 0], ["Sc", "1f", 0, 0.5, 0.5], ["In", "1g", 0.5, 0, 0.5], ["Se", "2m", 0.2319, 0, 0.7209], ["Se", "2n", 0.2576, 0.5, 0.2806]]}}, "notes_on_the_results": {"notes": ["Through its 6 Se, Na1 shares edges with 6 Na, 4 Sc and 2 In, and corners with 6 In. Through its 6 Se, Na2 shares edges with 6 Na, 2 Sc and 4 In, and corners with 6 Sc. Through its 6 Se, Sc shares edges with 6 Na, 2 Sc and 4 In, and corners with 6 Na. Through its 6 Se, In shares edges with 6 Na, 4 Sc and 2 In, and corners with 6 Na.", "The formation energy is relative to bcc Na, hcp Sc (ferromagnetic in r²SCAN, unlike the real metal; the moments lower that metal by about 40 meV per Sc atom), tetragonal In and trigonal Se.", "No moments survive from a start with parallel spins.", "The band gap is indirect, from Γ to the zone-boundary point k = (0.5, 0.5, −0.5). The least direct gap lies at Γ. Here k is in the reciprocal axes of the conventional cell.", "At its size, the gap in r²SCAN is typically 20 to 40% too narrow, by our tests, and can be under half the real one."]}, "run_times": {"relaxation_and_ground_state": ["The learned potential PET-MAD, first guess at the structure, which DFT may not use (8 atoms): 9 s on 4 vCPUs (AMD EPYC).", "r²SCAN single point, 2 runs (8 atoms): 7 s (54 k-points, spin-polarised) and 18 s (200 k-points) on 4 vCPUs.", "r²SCAN relaxation (8 atoms, 54 k-points, 4 steps): 14 s on 4 vCPUs (Intel Xeon).", "r²SCAN single point with band energies, 3 runs (8 atoms, 54 k-points): from 10 s (bands at 19 k-points) to 20 s (bands at 121 k-points) on 4 vCPUs (Intel Xeon), summing to 41 s.", "Together these used 5.9 vCPU-minutes."]}}